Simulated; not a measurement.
{"material": "amorphous SiO₂/largely crystalline HfO₂ with an oxide layer of 50% Gd and 50% Sm", "family": "dipole layers between amorphous silica and largely crystalline hafnia", "design": {"dopant": "Sm", "codopant": "Gd", "share": 50}, "added_cations_1e14_per_cm2": {"Gd": 3.63, "Sm": 3.63}, "method": "Learned potentials made this structure. NEP89 quenched the two films, and PET-MAD relaxed them, and then, with every mass set to 25 u, melted the middle of the stack at 5000 K, held it at 3200 K for 4.5 ps, cooled it to 1400 K in 9 ps and then to 100 K, and relaxed it. r²SCAN in VASP at 420 eV (PAW, Γ point, dipole correction) then relaxed it for up to 12 steps, towards 0.12 eV/Å. Atoms tagged 0 stayed where the potentials put them, and those tagged 2 moved as one body. A threshold shift is the vacuum step of a blank, which is the same stack with a layer of HfO₂, less this stack's. The learned potential is poor for open 4f shells, so it melted Y in place of Gd, and only the DFT relaxation tells the two apart. There Gd is trivalent, with its 4f electrons held in the core, so their levels are left out of the gap. The learned potential is poor for open 4f shells, so it melted Y in place of Sm, and only the DFT relaxation tells the two apart. There Sm is trivalent, with its 4f electrons held in the core, so their levels are left out of the gap. Our DFT code has no PAW file of Eu, Gd or Yb with 4f in the core, so VASP calculated these cells. The undoped ones are our DFT code's.", "check_against_measurements": "This method missed its check: for six elements, differences between mean shifts were 0.32 V off, where 0.25 was allowed and predicting no change gives 0.44. That supports a large change's direction, and not its size. The other quantities are unchecked. Measured with Gd alone, in other stacks: about −0.35 V from a cap of unknown dose, though +0.11 V without the gate's silicon overlayer (Caraveo-Frescas et al., Applied Physics Letters, 2012). No measured shift was compared for Sm.", "limits": "There is no silicon channel, gate metal or fixed charge, and the layer was put at the interface by hand. The potentials have no explicit long-range electrostatics. PET-MAD's energies favour large dipoles more than r²SCAN's do, so it probably exaggerates differences between layers. The slab's free faces can set its gap. The melt's height is fixed by an assumed volume for each oxide, which the added thickness mostly repeats.", "note": "This is one small glass. Its step scatters from glass to glass by 0.6 to 1.2 V, depending on the layer, so only the mean of many is a prediction. A state's shares are of its weight inside VASP's PAW spheres, and another division would give other shares.", "caution": "Some of these results are doubtful; see the notes after them.", "zero_of_the_shifts": "The blank only adds HfO₂ to HfO₂, which should shift nothing, yet its vacuum step lies 0.26 ± 0.05 V from that of the stack with no layer, for an unknown cause. So the zero of these shifts is unsure by about that much, and those from the blank were mostly more negative than the measured ones.", "threshold_shift_of_all_cells_V": {"mean": -0.564, "standard_error": 0.083, "cells": 127, "mean_from_the_stack_with_no_layer": -0.296}, "r2SCAN": {"vacuum_step_hafnia_less_silica_eV": -0.667, "slab_gap_eV": 3.872, "highest_filled_state_shares": {"O": 0.94, "Si": 0.0, "Hf": 0.06, "Gd": 0.0, "Sm": 0.0}, "lowest_empty_state_shares": {"O": 0.15, "Si": 0.0, "Hf": 0.81, "Gd": 0.03, "Sm": 0.01}, "threshold_shift_V": -1.278, "largest_force_left_eV_per_angstrom": 0.087, "dopants": {"Gd": {"effective_coordination_number": 5.07, "oxygen_bond_angstrom": 2.298, "share_of_its_oxygens_on_Si": 0.32, "share_of_its_oxygens_on_Hf": 0.68}, "Sm": {"effective_coordination_number": 5.57, "oxygen_bond_angstrom": 2.332, "share_of_its_oxygens_on_Si": 0.65, "share_of_its_oxygens_on_Hf": 0.45}}, "Si_O_Si_bridges": 40, "oxygens_on_one_Si": 16, "O_O_bonds": 0}, "structure_from_the_learned_potentials": {"cell_angstrom": [10.5, 10.5, 29.0], "elements": "O O O O O Si Si O Si Si Si Si O O O O O O Si O O O Si O Si Si O Si Si O O O O O O Si O O O O Si O O O O Si Si Si O O O Si Si Si O O O O O O O Si O O O Si O O Si Si O O Hf Hf O Hf Hf O Hf O O O O O Hf O O O O Hf O O Hf Hf Hf Hf Hf O Hf O O Hf Hf O O O O O O O O Hf O O Hf O Hf O O O O O Hf O O Hf O O O O O Hf O O O O Hf O Hf O O O Hf O Gd Gd Gd O O O O Sm O O O O Sm Gd O Sm Sm O O O", "tags": "11100010101011010011110001001100010111001110101101010011110111000111000021212112221112111112212111112221211122222222222121111112212221112112122211111111111111111111", "positions_angstrom": [[9.091, 10.03, 10.377], [1.743, 7.681, 9.963], [9.059, 4.336, 15.256], [3.056, 2.138, 5.139], [9.836, 2.84, 7.432], [6.588, 8.017, 8.389], [7.808, 3.612, 16.038], [6.633, 6.939, 7.185], [3.111, 8.245, 9.259], [5.746, 5.693, 6.697], [4.712, 4.42, 12.749], [9.728, 3.36, 5.878], [10.235, 8.29, 8.608], [4.904, 5.098, 14.192], [7.892, 8.933, 8.234], [1.975, 0.01, 11.34], [4.562, 0.267, 6.307], [6.863, 2.815, 7.372], [6.367, 6.112, 11.043], [2.524, 2.732, 10.586], [7.17, 4.705, 10.693], [6.534, 7.164, 9.797], [1.737, 2.535, 5.973], [1.404, 1.349, 7.049], [3.181, 6.99, 6.552], [0.409, 7.003, 9.328], [0.522, 5.616, 8.381], [4.098, 9.515, 7.173], [10.133, 5.41, 15.936], [9.869, 6.463, 13.278], [2.936, 9.624, 8.325], [5.341, 8.984, 8.062], [10.031, 4.957, 6.003], [9.088, 0.724, 12.739], [1.696, 6.51, 6.151], [1.519, 1.431, 10.838], [4.098, 8.416, 10.475], [4.764, 5.391, 17.898], [3.284, 7.019, 8.187], [5.412, 4.876, 8.058], [6.606, 3.187, 10.904], [0.5, 1.509, 9.582], [4.878, 5.539, 11.543], [1.871, 3.975, 6.741], [3.193, 3.836, 12.894], [6.883, 3.196, 5.777], [6.3, 5.825, 17.463], [1.964, 3.499, 11.923], [3.531, 8.483, 6.05], [1.018, 2.191, 12.332], [0.426, 2.668, 5.017], [0.467, 6.223, 12.146], [5.512, 3.273, 8.172], [0.095, 1.511, 8.005], [10.148, 6.722, 10.769], [6.944, 6.813, 12.383], [7.364, 5.596, 18.69], [1.015, 4.765, 11.726], [6.562, 4.777, 5.648], [7.757, 2.041, 10.867], [7.003, 10.103, 11.793], [9.227, 9.553, 8.803], [9.449, 0.382, 7.907], [4.343, 6.039, 5.972], [8.344, 2.953, 5.17], [8.239, 0.573, 11.397], [5.571, 2.827, 9.71], [5.751, 3.186, 12.329], [0.892, 5.282, 6.843], [4.426, 1.811, 5.93], [4.299, 2.592, 7.353], [5.72, 2.302, 5.082], [7.439, 1.772, 23.553], [1.291, 8.634, 18.602], [2.186, 0.628, 23.972], [0.055, 0.874, 20.098], [3.939, 1.778, 23.552], [8.428, 3.077, 17.465], [3.335, 9.234, 16.065], [2.183, 5.882, 23.98], [0.436, 3.032, 21.974], [9.186, 8.321, 23.922], [5.775, 4.306, 20.384], [8.542, 1.628, 19.649], [3.887, 10.372, 19.387], [5.691, 0.628, 23.976], [5.404, 0.148, 18.143], [9.211, 9.805, 20.402], [1.842, 10.13, 20.171], [7.355, 10.286, 19.349], [9.272, 4.607, 20.213], [0.434, 5.557, 22.165], [3.934, 7.032, 23.55], [0.643, 4.756, 19.198], [9.187, 9.689, 22.443], [5.56, 1.621, 16.797], [7.513, 3.508, 19.526], [2.371, 4.22, 17.864], [9.548, 1.299, 17.2], [9.45, 0.034, 15.687], [9.184, 5.88, 23.983], [0.436, 1.774, 23.553], [5.688, 9.693, 22.447], [5.64, 9.867, 20.378], [5.686, 5.884, 23.979], [2.341, 4.545, 20.318], [3.756, 7.295, 15.607], [3.437, 1.965, 19.195], [7.439, 0.306, 22.155], [5.686, 3.07, 23.927], [9.187, 3.066, 23.935], [2.186, 9.695, 22.444], [2.183, 8.323, 23.916], [0.435, 8.283, 21.963], [7.437, 7.029, 23.552], [0.435, 0.31, 22.157], [9.186, 4.439, 22.46], [7.446, 3.029, 21.974], [5.682, 8.324, 23.922], [10.301, 4.97, 17.459], [3.937, 8.284, 21.964], [6.459, 7.2, 16.603], [2.19, 2.162, 17.394], [3.907, 2.733, 16.373], [3.276, 8.581, 18.545], [0.819, 7.659, 14.682], [0.704, 1.92, 16.046], [7.441, 8.278, 21.966], [3.935, 5.556, 22.167], [5.953, 2.796, 18.445], [3.94, 0.31, 22.16], [5.686, 4.444, 22.458], [2.188, 3.069, 23.927], [4.892, 0.073, 15.571], [2.744, 0.227, 17.403], [0.352, 6.928, 19.263], [0.434, 7.031, 23.549], [9.622, 6.989, 15.867], [4.067, 3.876, 19.39], [9.185, 0.623, 23.973], [0.551, 2.426, 18.813], [7.438, 5.556, 22.166], [2.183, 4.442, 22.456], [3.938, 3.032, 21.97], [8.242, 8.722, 16.456], [0.292, 0.556, 14.084], [6.22, 10.498, 13.797], [6.664, 4.712, 16.301], [7.026, 2.292, 15.427], [0.018, 10.355, 18.31], [10.252, 8.963, 13.692], [8.573, 8.306, 12.528], [7.839, 8.451, 18.682], [7.717, 0.314, 17.425], [2.153, 9.49, 14.458], [7.379, 8.779, 14.402], [5.734, 7.19, 14.392], [8.599, 7.002, 20.03], [1.729, 7.086, 12.788], [3.375, 5.122, 16.039], [3.014, 8.83, 12.243], [4.803, 8.917, 13.441], [1.369, 8.343, 16.631], [1.154, 5.554, 15.287]]}, "structure_after_r2SCAN": {"cell_angstrom": [10.5, 10.5, 29.0], "elements": "O O O O O Si Si O Si Si Si Si O O O O O O Si O O O Si O Si Si O Si Si O O O O O O Si O O O O Si O O O O Si Si Si O O O Si Si Si O O O O O O O Si O O O Si O O Si Si O O Hf Hf O Hf Hf O Hf O O O O O Hf O O O O Hf O O Hf Hf Hf Hf Hf O Hf O O Hf Hf O O O O O O O O Hf O O Hf O Hf O O O O O Hf O O Hf O O O O O Hf O O O O Hf O Hf O O O Hf O Gd Gd Gd O O O O Sm O O O O Sm Gd O Sm Sm O O O", "tags": "11100010101011010011110001001100010111001110101101010011110111000111000021212112221112111112212111112221211122222222222121111112212221112112122211111111111111111111", "positions_angstrom": [[9.105, 9.999, 10.344], [1.75, 7.694, 9.945], [9.084, 4.309, 15.167], [3.056, 2.138, 5.139], [9.836, 2.84, 7.432], [6.588, 8.017, 8.389], [7.791, 3.663, 15.951], [6.633, 6.939, 7.185], [3.122, 8.244, 9.257], [5.746, 5.693, 6.697], [4.795, 4.392, 12.687], [9.728, 3.36, 5.878], [10.247, 8.277, 8.564], [4.987, 5.061, 14.121], [7.892, 8.933, 8.234], [1.941, 0.04, 11.31], [4.562, 0.267, 6.307], [6.863, 2.815, 7.372], [6.434, 6.102, 11.01], [2.562, 2.721, 10.509], [7.234, 4.705, 10.624], [6.571, 7.168, 9.782], [1.737, 2.535, 5.973], [1.404, 1.349, 7.049], [3.181, 6.99, 6.552], [0.422, 7.007, 9.316], [0.522, 5.616, 8.381], [4.098, 9.515, 7.173], [10.164, 5.364, 15.868], [9.955, 6.437, 13.259], [2.936, 9.624, 8.325], [5.341, 8.984, 8.062], [10.031, 4.957, 6.003], [9.135, 0.606, 12.675], [1.696, 6.51, 6.151], [1.514, 1.464, 10.807], [4.152, 8.394, 10.432], [4.804, 5.409, 17.864], [3.284, 7.019, 8.187], [5.412, 4.876, 8.058], [6.693, 3.185, 10.857], [0.471, 1.545, 9.577], [4.944, 5.517, 11.484], [1.871, 3.975, 6.741], [3.277, 3.793, 12.812], [6.883, 3.196, 5.777], [6.323, 5.89, 17.435], [2.035, 3.524, 11.838], [3.531, 8.483, 6.05], [1.036, 2.264, 12.27], [0.426, 2.668, 5.017], [0.551, 6.238, 12.124], [5.512, 3.273, 8.172], [0.095, 1.511, 8.005], [10.18, 6.752, 10.769], [7.031, 6.796, 12.335], [7.395, 5.621, 18.644], [1.148, 4.828, 11.618], [6.562, 4.777, 5.648], [7.89, 2.09, 10.812], [6.955, 10.226, 11.71], [9.239, 9.536, 8.772], [9.449, 0.382, 7.907], [4.343, 6.039, 5.972], [8.344, 2.953, 5.17], [8.261, 0.587, 11.333], [5.618, 2.802, 9.7], [5.848, 3.171, 12.284], [0.892, 5.282, 6.843], [4.426, 1.811, 5.93], [4.299, 2.592, 7.353], [5.72, 2.302, 5.082], [7.468, 1.763, 23.448], [1.32, 8.653, 18.554], [2.215, 0.62, 23.868], [0.072, 0.862, 20.017], [3.967, 1.77, 23.448], [8.398, 3.125, 17.385], [3.397, 9.278, 16.084], [2.212, 5.873, 23.876], [0.465, 3.023, 21.869], [9.215, 8.313, 23.817], [5.809, 4.312, 20.305], [8.578, 1.64, 19.524], [3.916, 10.378, 19.35], [5.72, 0.619, 23.871], [5.432, 0.188, 18.136], [9.245, 9.825, 20.316], [1.865, 10.12, 20.092], [7.36, 10.307, 19.258], [9.306, 4.588, 20.124], [0.462, 5.548, 22.061], [3.963, 7.023, 23.445], [0.674, 4.766, 19.134], [9.216, 9.681, 22.339], [5.596, 1.626, 16.768], [7.532, 3.539, 19.441], [2.404, 4.193, 17.837], [9.554, 1.387, 17.177], [9.37, 0.227, 15.596], [9.213, 5.871, 23.878], [0.464, 1.766, 23.448], [5.716, 9.684, 22.343], [5.671, 9.852, 20.302], [5.715, 5.875, 23.875], [2.362, 4.55, 20.246], [3.656, 7.34, 15.464], [3.473, 1.961, 19.161], [7.468, 0.298, 22.05], [5.714, 3.061, 23.823], [9.216, 3.058, 23.831], [2.214, 9.687, 22.339], [2.212, 8.314, 23.811], [0.464, 8.274, 21.858], [7.466, 7.02, 23.448], [0.464, 0.301, 22.053], [9.215, 4.43, 22.356], [7.474, 3.021, 21.869], [5.711, 8.316, 23.817], [10.343, 4.904, 17.386], [3.966, 8.275, 21.859], [6.454, 7.3, 16.63], [2.22, 2.164, 17.382], [3.922, 2.683, 16.321], [3.307, 8.607, 18.433], [0.946, 7.623, 14.714], [0.743, 1.946, 16.039], [7.47, 8.27, 21.861], [3.964, 5.547, 22.062], [5.959, 2.835, 18.372], [3.968, 0.301, 22.055], [5.715, 4.435, 22.353], [2.217, 3.061, 23.823], [4.963, 0.058, 15.583], [2.763, 0.24, 17.383], [0.414, 6.922, 19.166], [0.463, 7.022, 23.445], [9.691, 6.945, 15.826], [4.098, 3.878, 19.344], [9.214, 0.614, 23.869], [0.567, 2.418, 18.757], [7.467, 5.547, 22.062], [2.212, 4.434, 22.352], [3.967, 3.023, 21.866], [8.415, 8.776, 16.398], [0.383, 0.59, 14.102], [6.424, 10.622, 13.83], [6.717, 4.832, 16.218], [6.979, 2.362, 15.345], [0.027, 10.364, 18.211], [10.316, 8.946, 13.853], [8.714, 8.34, 12.446], [7.891, 8.501, 18.614], [7.708, 0.384, 17.361], [2.228, 9.589, 14.493], [7.508, 8.813, 14.365], [5.818, 7.221, 14.372], [8.629, 7.035, 19.995], [1.795, 7.107, 12.777], [3.414, 5.072, 15.947], [3.12, 8.908, 12.281], [4.963, 9.039, 13.42], [1.352, 8.382, 16.601], [1.179, 5.506, 15.209]]}, "notes_on_the_results": {"known_limit": "Where our DFT code holds a lanthanide's 4f shell in the core, it uses pslibrary's PAW files with an added f projector. That projector was set by agreement with VASP, so a repeat in VASP isn't wholly independent. "}, "run_times": ["melt and quench of 2 cells with the learned potential PET-MAD, 64 runs (164 atoms): 3,923 to 6,856 s each on 4 vCPUs (AMD EPYC).", "r²SCAN relaxation in VASP, 127 runs (164 atoms): 1,276 to 7,498 s each on 16 vCPUs (AMD EPYC, Intel Xeon).", "HSE06 single point in VASP, 4 runs (164 atoms): 1,474 to 2,266 s each on 16 vCPUs (AMD EPYC)."]}